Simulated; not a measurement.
{"formula": "Ca2SiS4", "space_group": "Pnma", "property": "doping limits", "method": {"name": "r²SCAN supercells of the charged native defects, at one k-point, corrected for their size, and set against HSE06's band edges", "program": "VASP 6.6.1, with our DFT code for the band edges and the permittivity, and pydefect 0.10.1 for the correction", "known_error": "Where two crystals' limits differed by 0.75 eV or more, the one with the lower value had reached the higher measured carrier density in 26 of 26 p-type pairs, mostly against three oxides, and 36 of 47 n-type ones, and in wide gaps the limits can be too hopeful by 0.7 eV or more."}, "notes": ["The limits are from vacancies of Ca, Si and S; the vacancy of a whole SiS₄ ion; interstitial Ca, Si and S; the antisites S on Ca, S on Si, Ca on S, Si on Ca and Si on S. Net charges are in brackets, with any spin. With its electrons paired, each is taken at its usual charges, or, if it has none, at growing charges of both signs, up to one that is too great for it, and beyond 4 only as far as its ions' full charges lead. Unpaired electrons are tried where one of those states has a level for them. A listed state needn't be the defect's stable one anywhere in the gap, and at a high charge may include carriers that the host traps beside it. No molecular ion was calculated as an interstitial. The supercell has 56 atoms, and its images lie 10.3 Å apart. There, at one mean-value k-point, away from Γ, VASP relaxed 85 defect structures with PBEsol, and then, with r²SCAN, each defect's best at each charge that it held. A relaxation stops, often at its first step in the second functional, once it is predicted to gain under 4 meV more in the first or 8 meV in the second, and that gain is counted. One that runs out of steps may have up to 50 meV left. The size correction (after Kumagai and Oba) uses a static permittivity of 7.5 to 8.0 by axis.", "A limit is the Fermi level at which the first of these native defects costs nothing, and says nothing of whether a dopant dissolves or is shallow.", "The remaining notes are on the crystal's structure and ground state.", "The gap in r²SCAN is typically 20 to 30% too narrow, by our tests."], "caution": "Some of these results are doubtful; see the notes after them.", "structure": {"cell": {"a": 13.585, "b": 8.19, "c": 6.218}, "sites": [["Ca", "4a", 0, 0, 0], ["Ca", "4c", 0.227, 0.25, 0.4828], ["Si", "4c", 0.4067, 0.25, 0.9055], ["S", "4c", 0.0532, 0.25, 0.7223], ["S", "4c", 0.4074, 0.25, 0.2455], ["S", "8d", 0.167, 0.5438, 0.2688]], "relaxed_in": "r²SCAN", "starting_structure": "a calculated one from the Materials Project"}, "values": {"host_band_gap_eV": 4.25, "p_type_limit_above_valence_band_eV": 0.18, "n_type_limit_below_conduction_band_eV": 0.98, "growth_for_these_limits": "the best for each doping", "are_only_lower_bounds": true}, "ground_state": {"method": "r²SCAN", "program": "our DFT code", "energy_above_hull_meV_per_atom": 0, "magnetic_order": "none"}, "notes_on_the_results": {"notes": ["Aligned by the mean electrostatic potential, HSE06's valence-band top lies 0.44 eV below r²SCAN's, and its conduction-band bottom 0.26 eV above r²SCAN's, whose gap is 3.55 eV with the supercell's settings. The chemical potentials are bounded by the crystal's competing phases, calculated in our DFT code with r²SCAN at 0 K. Any lower form of its own formula is ignored.", "p-type limit: 0.18 eV, counted from the valence-band top into the gap. With the Fermi level there, interstitial Ca (2+) costs nothing. This is in the growth that favours p-type doping most, with chemical potentials, counted from the elements at 0 K, of −5.06 eV for Ca, −2.28 eV for Si and 0.00 eV for S, in equilibrium with elemental S and solid SiS₂ from the Materials Project.", "In that growth, with the Fermi level at the valence-band top, the formation energies, in the order in which the donors would pin it, are −0.35 eV for interstitial Ca (2+), −0.31 eV for Si on Ca (2+), −0.04 eV for interstitial Si (4+), 0.14 eV for the S vacancy (2+), 0.56 eV for S on Si (2+), 0.71 eV for S on Ca (2+), 1.16 eV for interstitial Si (3+, spin 1/2), 1.67 eV for Ca on S (4+), 2.02 eV for the SiS₄ vacancy (4+), 1.85 eV for Ca on S (3+, spin 1/2), 1.14 eV for S on Ca (+, spin 1/2), 1.18 eV for Si on Ca (+, spin 1/2), 3.88 eV for the SiS₄ vacancy (3+, spin 1/2), 2.78 eV for Ca on S (2+), 1.55 eV for S on Si (+, spin 1/2), 1.63 eV for the S vacancy (+, spin 1/2), 2.92 eV for interstitial Ca (+, spin 1/2) and 5.71 eV for Ca on S (+, spin 1/2). Interstitial Ca (2+) has 6 S at 2.73 to 2.95 Å, 1 Si at 2.95 Å and 1 Ca at 3.33 Å.", "n-type limit: 0.98 eV, counted from the conduction-band bottom into the gap. With the Fermi level there, the Ca vacancy (2−) costs nothing. This is in the growth that favours n-type doping most, with chemical potentials, counted from the elements at 0 K, of −3.64 eV for Ca, 0.00 eV for Si and −1.28 eV for S, in equilibrium with elemental Si and solid CaS from the Materials Project.", "In that growth, with the Fermi level at the conduction-band bottom, the formation energies, in the order in which the acceptors would pin it, are −1.95 eV for the Ca vacancy (2−), −1.07 eV for interstitial S (2−), −1.16 eV for S on Ca (4−), −0.41 eV for the Si vacancy (4−), −0.28 eV for S on Ca (3−, spin 1/2), 0.18 eV for S on Ca (2−), 0.85 eV for the Si vacancy (3−, spin 1/2), 1.74 eV for Si on S (2−), 0.94 eV for the Ca vacancy (−, spin 1/2), 0.96 eV for interstitial S (−, spin 1/2), 2.09 eV for the S vacancy (2−), 6.30 eV for Ca on S (4−), 2.29 eV for S on Ca (−, spin 1/2), 2.31 eV for Si on S (−, spin 1/2), 2.39 eV for the S vacancy (−, spin 1/2), 5.92 eV for Ca on S (2−) and 6.34 eV for Ca on S (−, spin 1/2). Where a defect costs more at a greater charge, by these energies it never takes that charge with the Fermi level in the gap. For a lower form of S on Ca (4−) and a lower form of Ca on S (4−) there is only a rough estimate from PBEsol, by which each would pin the Fermi level later. Around the Ca vacancy (2−), its 6 nearest S (at first 2.79 to 2.87 Å away) move about 0.05 Å outwards.", "HSE06 often falls short in a gap this wide. DD-RSH-CAM, a hybrid whose exact exchange follows the crystal's screening in r²SCAN, puts the band edges 5.3 eV apart, by our DFT code and without spin–orbit coupling. With its edges in place of HSE06's, the same defects would give a p-type limit of 0.73 eV and an n-type limit of 1.46 eV. In our tests on four oxides and nitrides, published n-type limits lay within about 0.2 eV of DD-RSH-CAM's, and three p-type ones between the two hybrids'.", "S on Ca (4+) and S on Ca (3+) are left out, since each doesn't hold that charge here, and takes electrons from the valence band or from distant atoms. Ca on S (3−) and Ca on S (5−) are left out, since each doesn't hold that charge here, and gives electrons to the conduction band or to distant atoms. Whether a defect holds a charge was tested only in PBEsol or r²SCAN, so a state that is left out might be held with the Fermi level between r²SCAN's band edge and HSE06's. The p-type limit lies beyond r²SCAN's own band edge, so such a state could pin the Fermi level sooner. A hole or an electron in a wide orbital that is made of a band's own states is taken to move with that band's edge from r²SCAN to HSE06. The formation energies above include that change, which is 0.26 eV for the S vacancy (−, spin 1/2).", "A self-trapped hole in the perfect crystal, which isn't counted here, costs nothing with the Fermi level 0.21 eV above the valence-band top, so by this method it pins the Fermi level there first.", "The remaining notes are on the crystal's structure and ground state.", "Learned potentials relaxed some other structures of this formula and put them higher, and DFT didn't calculate them, so one may still be lower."]}, "run_times": {"this_property": ["Our DFT code, r²SCAN single point (28 atoms, 18 k-points): 15 s on 4 vCPUs (Intel Xeon 6975P-C).", "Our DFT code, HSE06 single point with band energies (28 atoms, 8 k-points, bands at 1 k-point): 2.2 min on 16 vCPUs (AMD EPYC).", "Our DFT code, r²SCAN single point with band energies (28 atoms, 32 k-points, bands at 4 k-points): 11 s on 16 vCPUs (AMD EPYC).", "Our DFT code, r²SCAN DFPT Γ-point phonons, permittivity and Born charges with their ground state (28 atoms, 18 k-points, further k-points of its own for the field's response): 91 s on 16 vCPUs (AMD EPYC).", "pydefect, finite-size charge corrections, 120 runs: 1 to 3 s each on 4 vCPUs (AMD EPYC), summing to 4.2 min.", "Our DFT code, r²SCAN DFPT permittivity and Born charges with their ground state (28 atoms, 18 k-points, further k-points of its own for the field's response): 26 s on 16 vCPUs (AMD EPYC).", "Our DFT code, RPA@r²SCAN dielectric matrix at one q-point with its ground state (28 atoms, 2 k-points, 2,886 empty bands, 100 eV screening cutoff): 4.5 min on 16 vCPUs (AMD EPYC).", "Our DFT code, DD-RSH-CAM single point (28 atoms, 8 k-points): 2.4 min on 16 vCPUs (AMD EPYC).", "Our DFT code, DD-RSH-CAM's screened stand-in single point with band energies (28 atoms, 8 k-points, bands at 1 k-point): 2.4 min on 16 vCPUs (AMD EPYC).", "Its runs, timed or not, include those on the perfect crystal, and any on an element, but not those behind its hull of competing phases."]}}